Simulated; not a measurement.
{"formula": "BiHg2I2", "space_group": "P-1", "property": "electric field gradients and quadrupole couplings", "method": {"name": "r²SCAN+rVV10", "program": "dft", "known_error": "These runs use's own PAW data, which differ from the ground state's."}, "notes": ["Spin–orbit coupling is left out, which can move the gradients at and beside Bi, Hg and I. In our tests it moved some heavy elements' by next to nothing, and Bi's in Bi₂Se₃ by over half.", "The remaining notes are on the crystal's structure and ground state.", "Without spin–orbit coupling, the gap in r²SCAN+rVV10 of a compound of Pb, Bi or Po can be far wider than the real one, as it is in PbTe and Bi₂Te₃.", "With spin–orbit coupling a gap in r²SCAN+rVV10 is usually too narrow, so it needn't be nearer the real one than the gap without."], "structure": {"cell": {"a": 7.286, "b": 7.664, "c": 7.812, "alpha": 76.73, "beta": 62.45, "gamma": 69.17}, "sites": [["Bi", "2i", 0.2273, 0.419, 0.4884], ["Hg", "2i", 0.1355, 0.082, 0.6755], ["Hg", "2i", 0.3671, 0.2993, 0.1267], ["I", "2i", 0.1083, 0.729, 0.8724], ["I", "2i", 0.4021, 0.8251, 0.2455]], "relaxed_in": "r²SCAN+rVV10", "starting_structure": "a calculated one from the Alexandria database"}, "values": {"sites": {"Bi": {"Vzz_1e21_V_per_m2": -36.4, "asymmetry": 0.46, "Vzz_axis": "towards a neighbouring Bi", "isotope": "209Bi", "quadrupole_coupling_size_MHz": 372, "highest_NQR_line_MHz": 60.8}, "Hg1": {"Vzz_1e21_V_per_m2": -41.7, "asymmetry": 0.06, "isotope": "201Hg", "quadrupole_coupling_size_MHz": 390, "highest_NQR_line_MHz": 195}, "Hg2": {"Vzz_1e21_V_per_m2": -42.6, "asymmetry": 0.13, "isotope": "201Hg", "quadrupole_coupling_size_MHz": 399, "highest_NQR_line_MHz": 200}, "I1": {"Vzz_1e21_V_per_m2": 37.9, "asymmetry": 0.22, "isotope": "127I", "quadrupole_coupling_size_MHz": 631, "highest_NQR_line_MHz": 188}, "I2": {"Vzz_1e21_V_per_m2": 38.4, "asymmetry": 0.26, "isotope": "127I", "quadrupole_coupling_size_MHz": 638, "highest_NQR_line_MHz": 189}}}, "ground_state": {"method": "r²SCAN+rVV10", "program": "dft", "energy_above_hull_meV_per_atom": 14, "magnetic_order": "none"}, "notes_on_the_results": {"notes": ["The gradients are for atoms at rest. Vzz is the tensor's principal value of largest size. A coupling is the size of eQVzz/h, for the isotope's tabulated quadrupole moment Q (Stone, IAEA, INDC(NDS)-0833, 2021, and for Bi arXiv:2503.19488). A site's number counts its element's sites in the structure's order.", "By Löwdin's projections in the DFT code, Bi's p orbital along the axis of Vzz holds 1.07 electrons, and the two across it 1.05 each on average. These counts move charge from anions to cations, so they compare only between sites with like neighbours, and to about 0.03 electron. In our tests an imbalance of under 0.2 electron followed the gradient poorly.", "We haven't compared a gradient at Hg1 and Hg2 with measurement, so the known error doesn't cover it."]}, "run_times": {"this_property": ["r²SCAN+rVV10 single point with electric field gradients (10 atoms, 120 k-points): 93 s on 4 vCPUs (Intel Xeon).", "r²SCAN+rVV10 single point (10 atoms, 120 k-points): 25 s on 16 vCPUs (Intel Xeon).", "Together these used 13 vCPU-minutes."]}}